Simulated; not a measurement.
{"formula": "CuZn2InS4", "space_group": "I-42m", "property": "piezoelectric response", "method": {"name": "r²SCAN, from the Berry phases and stresses of strained cells, the Born charges and the vibrations at Γ, at 0 K", "program": "dft", "known_error": "In our tests of r²SCAN on three crystals like wurtzite, d₃₃ was 2 to 20% from the measured one, and a soft crystal's coefficients, or those whose electrons' and atoms' parts largely cancel, can be much further off."}, "notes": ["The coefficients are the independent ones of one domain, in Voigt's notation, with x along a and y in the plane of a and b. e is for a held strain, and d for a free crystal.", "The remaining notes are on the crystal's structure and ground state.", "r²SCAN puts Cu's and Ag's filled d levels too high, so such a compound's gap is typically 0.6 to 1.1 eV too narrow, and can close."], "caution": "Some of these results are doubtful; see the notes after them.", "structure": {"cell": {"a": 5.453, "c": 10.956}, "sites": [["Cu", "2a", 0, 0, 0], ["Zn", "4d", 0, 0.5, 0.25], ["In", "2b", 0, 0, 0.5], ["S", "8i", 0.2362, 0.2362, 0.1286]], "relaxed_in": "r²SCAN", "starting_structure": "a calculated one from the Materials Project"}, "values": {"largest_longitudinal_e_C_per_m2": 0.21, "largest_longitudinal_d_pC_per_N": 2.3, "largest_shear_d_pC_per_N": 5.3, "size_of_hydrostatic_d_pC_per_N": 0.0, "largest_longitudinal_g_mV_m_per_N": 27.2, "largest_thickness_coupling_k2_percent": 0.4, "largest_shear_thickness_coupling_k2_percent": 1.0, "largest_clamped_film_e31f_C_per_m2": 0.23, "largest_harvesting_figure_GPa": 0.6, "e_C_per_m2": {"e14": 0.15, "e36": 0.23}, "d_pC_per_N": {"d14": 3.4, "d36": 5.3}, "elastic_constants_GPa": {"C11": 101, "C12": 63.7, "C13": 64.4, "C33": 102, "C44": 45.2, "C66": 42.9}}, "ground_state": {"method": "r²SCAN", "program": "dft", "energy_above_hull_meV_per_atom": 5, "magnetic_order": "none"}, "notes_on_the_results": {"notes": ["The longitudinal e is largest in size along (x, y, z) = (0.58, 0.58, 0.58), at +0.21 C/m². Of that, −0.73 comes from the electrons with the atoms held, and +0.94 from the atoms' shifts, to which the vibration at 262 cm⁻¹ (70% S and 20% Zn, by kinetic energy) gives +0.50.", "A plate's most nearly longitudinal thickness vibration has a coupling k² of up to 0.4%, with the plate's normal along (x, y, z) = (0.58, 0.58, 0.58). Along it, the static permittivity with the cell held is 9.6, and the stiffness against stretching is 136 GPa. A shear thickness vibration's k² is up to 1.0%, with the normal along (x, y, z) = (0.71, 0.00, 0.70).", "In a film that its substrate holds in the plane, the transverse coefficient e₃₁,f, which is the charge on its faces for a stretch in the plane, is up to 0.23 C/m² in size, with the film's normal along c. The harvesting figure e₃₁,f²/ε is up to 0.6 GPa, with the normal along c, where the film's relative permittivity is 9.8.", "In size, the largest longitudinal d is 2.3 pC/N, along (x, y, z) = (0.58, 0.58, 0.58). The largest voltage coefficient g of a plate with electrodes on its faces, which is d over the free crystal's permittivity, both along its normal, is 27.2 mV m/N, along (x, y, z) = (0.58, 0.58, 0.57). The largest shear coefficient of any cut is 5.3 pC/N in size, with the field along c, and the shear in the plane normal to the field. The crystal isn't polar, so an equal pressure on all sides gives no polarisation.", "The electrons' and the atoms' parts largely cancel, so e and the figures that follow from it are rough."]}, "run_times": {"this_property": ["r²SCAN DFPT Γ-point phonons, permittivity and Born charges with their ground state (8 atoms, 147 k-points, 1,560-point k-mesh for the field's response in a reduced basis): 4.8 min on 16 vCPUs (AMD EPYC).", "r²SCAN single point with Berry-phase polarisation, 5 runs (8 atoms, 6×6×6 k-mesh): 20 to 31 s each on 4 vCPUs (AMD EPYC), summing to 2.2 min.", "Together these used 85 vCPU-minutes."]}}